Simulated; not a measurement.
{"formula": "DyReB4", "space_group": "Pbam", "property": "plasma frequency and Fermi velocity", "method": {"name": "r²SCAN", "program": "Our DFT code and BoltzTraP2 26.3.1", "known_error": "In our tests on 28 metals, its plasma frequencies missed the measured ones by 13% in the median and were mostly too high, most of all in the magnets Fe and FeSn, at 1.7 and 2.6 times the measured."}, "notes": ["BoltzTraP2 interpolated the bands from 390 irreducible k-points. The sums over the Fermi surface are at 300 K, without spin–orbit coupling. The plasma frequency is Drude's, unscreened. All electrons are taken to have one mean free path λ, which isn't calculated. Correlations that make electrons heavier are left out.", "The remaining notes are on the crystal's structure and ground state.", "Dy is calculated as trivalent, with its 4f electrons held in the core, so their moment and levels are left out. Its PAW file is pslibrary's, regenerated with an added f projector that was set by agreement with VASP.", "The ground state's values with spin–orbit coupling are our DFT code's without it, plus the changes that VASP finds in r²SCAN, since our DFT code can't add it with our PAW files that hold 4f electrons in the core."], "structure": {"cell": {"a": 5.957, "b": 11.523, "c": 3.606}, "sites": [["Dy", "4g", 0.1261, 0.1502, 0], ["Re", "4g", 0.1324, 0.4131, 0], ["B", "4h", 0.0231, 0.6919, 0.5], ["B", "4h", 0.1138, 0.5473, 0.5], ["B", "4h", 0.137, 0.9686, 0.5], ["B", "4h", 0.2132, 0.8154, 0.5]], "relaxed_in": "r²SCAN", "starting_structure": "a calculated one from the Materials Project"}, "values": {"plasma_frequency_eV": 2.46, "rms_fermi_velocity_1e5_m_per_s": 3.06, "resistivity_times_mean_free_path_1e-16_ohm_m2": 27.1, "lowest_plasma_frequency_eV": 1.85, "highest_plasma_frequency_eV": 2.88, "resistivity_times_mean_free_path_along_best_axis_1e-16_ohm_m2": 20.4, "resistivity_times_mean_free_path_along_worst_axis_1e-16_ohm_m2": 43.4}, "ground_state": {"method": "r²SCAN", "program": "our DFT code", "energy_above_hull_meV_per_atom": 0, "magnetic_order_without_4f_moments": "none"}, "notes_on_the_results": {"notes": ["The plasma frequency is 2.88 eV along a, 2.54 along c and 1.85 along b, with a root mean square of 2.46. On their own k-mesh, these sums have 0.26 states per eV and atom at the Fermi level.", "The resistivity times λ is 20.4 × 10⁻¹⁶ Ω m² along a, 25.9 along c and 43.4 along b, with a harmonic mean of 27.1."]}, "run_times": {"this_property": ["Our DFT code, r²SCAN single point with band energies, 5 runs (24 atoms, 210 k-points): from 13 s (bands at 64 k-points) to 37 s (bands at 320 k-points) on 16 vCPUs (AMD EPYC), summing to 2.1 min.", "BoltzTraP2, band interpolation and Boltzmann transport, 3 runs (24 atoms, 6 bands): from 2 s (64 irreducible k-points) to 3 s (390 irreducible k-points) on 4 vCPUs (Intel Xeon), summing to 8 s.", "Together these used 34 vCPU-minutes."]}}